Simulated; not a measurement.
{"formula": "AgSb(PO4)2", "space_group": "P-3", "property": "Seebeck coefficient against doping and temperature", "of": {"carriers": "electrons"}, "method": {"name": "Boltzmann equation at a constant relaxation time, on HSE06's bands with spin–orbit coupling, as our own script fitted them to its levels and r²SCAN's", "program": "The DFT code and BoltzTraP2 26.3.1", "known_error": "In our only tests with gaps over 1 eV in r²SCAN, on three oxides and TiCoSb, whose gaps reach 2.2 eV, it fell short of all 14 measured coefficients, typically by a third."}, "notes": ["BoltzTraP2 interpolated the bands from 100 k-points that symmetry leaves distinct, and misses further points near the edges by about 1 meV.", "Each mass is that of one parabolic band with as many electrons and the same conductivity or Seebeck coefficient.", "The values without an axis are for grains of all orientations side by side.", "While one sign of carrier conducts, the coefficient depends on how the relaxation time changes with energy, and not on its length. The second set of values has scattering in proportion to the density of states, which in doped crystals missed measurements by more, nearly always falling short, and sometimes had the wrong sign.", "The highest power factor is sought among the dopings of 10¹⁷ to 10²¹ per cm³ that give the coefficient the carriers' own sign, and leave the Fermi level within 0.5 eV of the gap.", "Doping only moves the Fermi level in the static crystal's bands, which is crude at 10²¹ per cm³. Phonon drag and polarons are left out, and whether the crystal can be so doped or so heated isn't calculated.", "The remaining notes are on the crystal's structure and ground state.", "r²SCAN puts Cu's and Ag's filled d levels too high, so such a compound's gap is typically 0.8 to 1.5 eV too narrow, and can close.", "With spin–orbit coupling a gap in r²SCAN is usually too narrow, so it needn't be nearer the real one than the gap without."], "caution": "Some of these results are doubtful; see the notes after them.", "values": {"net_doping_per_cm3": [1e+18, 1e+19, 1e+20, 1e+21], "seebeck_coefficient_microvolt_per_K": {"300 K": [-418, -226, -76, null], "600 K": [-508, -312, -135, null], "900 K": [-561, -364, -178, -39]}, "seebeck_coefficient_with_scattering_by_density_of_states_microvolt_per_K": {"300 K": [-366, -180, -47, null], "600 K": [-456, -262, -92, null], "900 K": [-507, -310, -127, 12]}, "seebeck_coefficient_by_axis_microvolt_per_K": {"a": {"300 K": [-418, -226, -76, null], "600 K": [-508, -312, -135, null], "900 K": [-562, -365, -179, -45]}, "c": {"300 K": [-417, -226, -76, null], "600 K": [-508, -312, -135, null], "900 K": [-560, -363, -176, -25]}}, "conductivity_over_relaxation_time_1e18_per_ohm_m_s": {"300 K": [0.049, 0.49, 4.6, null], "600 K": [0.047, 0.47, 4.4, null], "900 K": [0.044, 0.44, 4.2, 26]}, "conductivity_over_relaxation_time_by_axis_1e18_per_ohm_m_s": {"a": {"300 K": [0.048, 0.48, 4.5, null], "600 K": [0.046, 0.46, 4.4, null], "900 K": [0.043, 0.43, 4.1, 27]}, "c": {"300 K": [0.051, 0.51, 4.7, null], "600 K": [0.048, 0.48, 4.6, null], "900 K": [0.045, 0.45, 4.3, 25]}}, "fermi_level_above_the_conduction_band_bottom_eV": {"300 K": [-0.06, 0.01, 0.13, null], "600 K": [-0.18, -0.05, 0.11, null], "900 K": [-0.32, -0.13, 0.08, 0.49]}, "conductivity_mass_in_electron_masses": {"300 K": [0.57, 0.58, 0.61, null], "600 K": [0.6, 0.6, 0.64, null], "900 K": [0.64, 0.64, 0.67, 1.1]}, "seebeck_mass_in_electron_masses": {"300 K": [0.55, 0.56, 0.56, null], "600 K": [0.56, 0.56, 0.57, null], "900 K": [0.56, 0.56, 0.57, 0.43]}, "highest_power_factor_over_relaxation_time_1e10_W_per_m_K2_s": {"300 K": 3.0, "600 K": 8.1, "900 K": 14}, "doping_at_that_power_factor_per_cm3": {"300 K": 3e+19, "600 K": 9e+19, "900 K": 1e+20}, "seebeck_coefficient_at_that_power_factor_microvolt_per_K": {"300 K": -136, "600 K": -140, "900 K": -150}, "gap_of_these_bands_eV": 4.02}, "structure": {"cell": {"a": 4.737, "c": 7.79}, "sites": [["Ag", "1a", 0, 0, 0], ["Sb", "1b", 0, 0, 0.5], ["P", "2d", "1/3", "2/3", 0.2721], ["O", "2d", "1/3", "2/3", 0.0821], ["O", "6g", 0.0422, 0.3488, 0.348]], "relaxed_in": "r²SCAN", "starting_structure": "a calculated one from the Alexandria database"}, "ground_state": {"method": "r²SCAN", "program": "dft", "energy_above_hull_meV_per_atom": 28, "magnetic_order": "none"}, "notes_on_the_results": {"notes": ["The bands are r²SCAN's, corrected by a fit to HSE06's own levels at 53 k-points. Near the edges the fit misses a point that is left out of it by about 3 meV, on average.", "The bands have a gap of 4.02 eV, against a gap of 2.67 eV in r²SCAN with spin–orbit coupling.", "Within 0.3 eV of their bottom, the conduction bands have minima at Γ (one valley).", "A null Seebeck coefficient at one doping is where the Fermi level would lie over 0.5 eV beyond the gap, which wasn't calculated."]}, "run_times": {"this_property": ["r²SCAN+SOC single point with band energies, 5 runs (12 atoms, 75 k-points): from 4 s (bands at 3 k-points) to 12 s (bands at 8 k-points) on 16 vCPUs, summing to 44 s.", "Gaussian-process model of a hybrid's correction to the bands, 3 runs: 1 s each on 4 vCPUs (Intel Xeon), summing to 3 s.", "HSE06+SOC single point with band energies, 2 runs (12 atoms, 24 k-points, light settings): 60 s (bands at 20 k-points) and 1.9 min (bands at 25 k-points) on 16 vCPUs.", "BoltzTraP2, band interpolation and Boltzmann transport (12 atoms, 7 bands, 100 irreducible k-points): 5 s on 4 vCPUs (Intel Xeon).", "BoltzTraP2, band interpolation and search for valleys (12 atoms, 7 bands, 100 irreducible k-points): 2 s on 4 vCPUs (Intel Xeon).", "Together these used 59 vCPU-minutes."]}}